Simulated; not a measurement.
{"formula": "YNiP2", "space_group": "P4/nmm", "property": "orbital make-up of the electronic states", "method": {"name": "r²SCAN, with Löwdin's projections of the states", "program": "our DFT code", "known_error": "In our tests on 61 crystals, our DFT code and VASP agreed within 0.05 eV on a centre and 1 point on a share nine times in ten, but another choice of orbitals often changes a share by 10 to 60% of itself, and typically moves a centre by 0.1 eV, or by 0.3 for an early metal's d and 0.7 for a metal's p."}, "notes": ["Our DFT code projects the states on free atoms' orbitals, made orthogonal by Löwdin's method, and our own script averages over energy, so counts and shares are approximate.", "A shell's centre is the mean energy of the middle 80% of its filled states, over all its element's atoms, and its marks are the means around their 10% and 90% points. Its count includes its share of the bonds, so a formally empty shell has one too.", "Energies are from the Fermi level, and states are counted down to −12 eV, or −17 for Y 4d and P 3p. A shell may have gaps between its marks, so its centre is a mean and needn't be a level. Weight in a distant band can pull a mark far out, and the centre too.", "Densities of states are of both spins, and are converged to about 5%, except beside narrow peaks and in dips. Those at the Fermi level are averaged over about 0.1 eV, so beside a steep edge they take in its tail.", "The rest of the states lies in shells that aren't named, such as most elements' outer s, or in no orbital, as between the atoms. Most metals' empty p shells aren't projected on, so their neighbours' counts and shares take in part of that weight.", "The d shell of Y is wide enough to take in part of the neighbours' states, so its weight in the filled states and at the Fermi level can be too high."], "caution": "The crystal's structure or ground state is in some doubt; see the notes after the results.", "structure": {"origin_choice": 2, "cell": {"a": 3.729, "c": 9.454}, "sites": [["Y", "2c", 0.25, 0.25, 0.2671], ["Ni", "2a", 0.75, 0.25, 0], ["P", "2b", 0.75, 0.25, 0.5], ["P", "2c", 0.25, 0.25, 0.868]], "relaxed_in": "r²SCAN", "starting_structure": "a calculated one from the Alexandria database"}, "values": {"filled_shells": {"Y 4d": {"electrons_per_atom": 2.2, "centre_eV": null, "lower_mark_eV": null, "upper_mark_eV": -0.5}, "Ni 3d": {"electrons_per_atom": 8.9, "centre_eV": -2.48, "lower_mark_eV": -4.7, "upper_mark_eV": -0.7}, "P 3p": {"electrons_per_atom": 3.7, "centre_eV": -3.96, "lower_mark_eV": -6.7, "upper_mark_eV": -1.2}}, "states_at_the_fermi_level_per_eV_per_atom": 0.71, "mean_states_per_eV_per_atom_in_ranges_from_the_fermi_level": {"−1.5 to 0 eV": 0.55, "−0.3 to 0 eV": 0.63, "0 to 0.3 eV": 0.52, "0 to 1.5 eV": 0.3}, "shares_at_the_fermi_level_percent": {"Ni 3d": 42, "P 3p": 32, "Y 4d": 19, "the rest": 7}, "states_at_the_fermi_level_per_eV_per_atom_of_its_element": {"Y 4d": 0.55, "Ni 3d": 1.21, "P 3p": 0.46}}, "ground_state": {"method": "r²SCAN", "program": "our DFT code", "energy_above_hull_meV_per_atom": 111, "magnetic_order": "none"}, "notes_on_the_results": {"notes": ["Part of Y 4d lies far down, among the s bands, which pull its lower mark down to −10.2 eV, and can pull its centre too, which comes out at −3.40 eV, so neither is given as a value.", "Within 1.5 eV of the Fermi level the density of states, per eV and atom and averaged over about 0.1 eV, is highest (0.82) at −0.50 eV. It stays above half of that from −0.93 to +0.23 eV. Within 1.5 eV of the Fermi level it is lowest (0.17) at +1.20 eV.", "The remaining notes are on the crystal's structure and ground state.", "Another structure of this formula, one from Alexandria in space group I-4m2, lies 77 meV per atom below the crystal."]}, "run_times": {"this_property": ["Our DFT code, r²SCAN single point with density of states (8 atoms, 400 k-points, 2,268-point k-mesh for the density of states): 18 s on 16 vCPUs (Intel Xeon)."]}}